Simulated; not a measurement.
{"formula": "GaAs", "space_group": "F-43m", "property": "the optical frequencies, with the atoms that move in each", "method": {"name": "lattice dynamics at Γ, starting from the crystal as relaxed in optB86b-vdW", "program": "VASP 6.6.1", "run_in": "optB86b-vdW", "as_run": ["VASP calculated the vibrations at Γ from displacements in optB86b-vdW, for the relaxed crystal."], "in_general": "The harmonic frequencies at the zone centre of the primitive cell are calculated in the ground state's own method and magnetic order, for a metal or an insulator. They leave out the longitudinal shift, anharmonicity and the rest of the zone, so they can't show that a crystal is stable. Against 15 or more crystals' measurements, r²SCAN's and HSE06's highest frequency was typically 2 or 3% off, more if soft. Our DFT code gives the force constants, or VASP the forces on displaced atoms, from which our own scripts take them. The scripts impose the crystal's symmetry and the acoustic sum rule, and find the modes."}, "notes": ["VASP calculated the vibrations at Γ from displacements in optB86b-vdW, for the relaxed crystal."], "structure": {"cell": {"a": 5.704}, "sites": [["Ga", "4a", 0, 0, 0], ["As", "4c", 0.25, 0.25, 0.25]], "relaxed_in": "optB86b-vdW", "starting_structure": "a measured one from the Crystallography Open Database"}, "values": {"lowest_optical_vibration_at_Γ_in_cm⁻¹": 257, "highest_vibration_at_Γ_without_the_longitudinal_shift_in_cm⁻¹": 257}, "notes_on_the_results": {"notes": ["Optical vibrations at Γ in cm⁻¹: 257 (×3). Its kinetic energy is 52% Ga and 48% As. In a polar crystal these are the transverse frequencies.", "Each element's frequency in cm⁻¹, if one of its atoms moved in every primitive cell, all in step, with the other atoms held, as a root mean square over sites and directions: Ga 185 and As 178. The root mean square of all the frequencies at Γ, with the three acoustic ones as zero, is 182 cm⁻¹."]}, "run_times": {"this_calculation": ["VASP, optB86b-vdW forces in one displaced cell for Γ phonons, 2 runs (2 atoms, 9×9×9 k-mesh): 48 s to 1.8 min each on 16 vCPUs."]}}